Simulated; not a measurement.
{"formula": "Nb2WFe5B2", "space_group": "P4/mbm", "property": "Bader charges", "method": {"name": "r²SCAN, with Bader's analysis of the density", "program": "our DFT code", "known_error": "In our tests on over 100 crystals, our DFT code's and VASP's mean charges of an element differed by 0.01 e in the median, and by about 0.3 e at most, in perchlorates, where our DFT code's match a calculation with all the electrons."}, "notes": ["Sites are numbered by element in the order of the structure's list, and are given only where an element's atoms differ by 0.05 e or more.", "A Bader charge is not an oxidation state: in a salt it's usually smaller, and in an alloy it also counts how the atoms share the space.", "Our own script averages the atoms' charges, and gives any maximum of the density on a bond between two like atoms of a non-metal or metalloid to those atoms.", "Electrons between the atoms, as in an electride, count as an atom's unless the density has a maximum there.", "The values leave out spin–orbit coupling.", "The remaining notes are on the crystal's structure and ground state.", "r²SCAN puts the magnetic metals Cr, Fe and Co too low in energy beside many of their compounds, so one that has been made can seem unstable, most of all where that element is among its competing phases.", "r²SCAN can give a metal moments that are too large, or that the real one lacks, and can choose the wrong order."], "caution": "The crystal's structure or ground state is in some doubt; see the notes after the results.", "structure": {"cell": {"a": 8.677, "c": 3.019}, "sites": [["Nb", "4g", 0.1755, 0.6755, 0], ["W", "2a", 0, 0, 0], ["Fe", "2c", 0, 0.5, 0.5], ["Fe", "8j", 0.0683, 0.2197, 0.5], ["B", "4g", 0.3816, 0.8816, 0]], "relaxed_in": "r²SCAN", "starting_structure": "a calculated one from the Alexandria database"}, "values": {"mean_charges_e": {"Nb": 1.26, "W": 0.24, "Fe": -0.24, "B": -0.78}, "charges_of_unlike_sites_e": {"Fe1": -0.16, "Fe2": -0.26}, "mean_basin_volumes_Å3": {"Nb": 12.7, "W": 15.3, "Fe": 11.2, "B": 8.5}}, "ground_state": {"method": "r²SCAN", "program": "our DFT code", "energy_above_hull_meV_per_atom": 186, "magnetic_order": "antiferromagnetic", "kind_of_order_is_decided_in_this_method": false}, "notes_on_the_results": {"notes": ["The remaining notes are on the crystal's structure and ground state.", "The magnetic order is undecided, since the lowest states are too close to rank with confidence.", "In its magnetic order, a distortion strains the crystal by up to 0.3% and shifts atoms by up to 0.01 Å, which is averaged out in the structure that is given."]}, "run_times": {"this_property": ["Our DFT code, r²SCAN single point with Bader charges (40 atoms, 192 k-points, spin-polarised): 5.7 min on 16 vCPUs (AMD EPYC)."]}}